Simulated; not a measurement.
{"material": "amorphous SiO₂/largely crystalline HfO₂ with an oxide layer of 75% Dy and 25% Gd", "family": "dipole layers between amorphous silica and largely crystalline hafnia", "design": {"dopant": "Gd", "codopant": "Dy", "share": 75}, "added_cations_1e14_per_cm2": {"Dy": 5.44, "Gd": 1.81}, "method": "Learned potentials made this structure. NEP89 quenched the two films, and PET-MAD relaxed them, and then, with every mass set to 25 u, melted the middle of the stack at 5000 K, held it at 3200 K for 4.5 ps, cooled it to 1400 K in 9 ps and then to 100 K, and relaxed it. r²SCAN in VASP at 420 eV (PAW, Γ point, dipole correction) then relaxed it for up to 12 steps, towards 0.12 eV/Å. Atoms tagged 0 stayed where the potentials put them, and those tagged 2 moved as one body. A threshold shift is the vacuum step of a blank, which is the same stack with a layer of HfO₂, less this stack's. The learned potential is poor for open 4f shells, so it melted Y in place of Dy, and only the DFT relaxation tells the two apart. There Dy is trivalent, with its 4f electrons held in the core, so their levels are left out of the gap. The learned potential is poor for open 4f shells, so it melted Y in place of Gd, and only the DFT relaxation tells the two apart. There Gd is trivalent, with its 4f electrons held in the core, so their levels are left out of the gap. Our DFT code has no PAW file of Eu, Gd or Yb with 4f in the core, so VASP calculated these cells. The undoped ones are our DFT code's.", "check_against_measurements": "This method missed its check: for six elements, differences between mean shifts were 0.32 V off, where 0.25 was allowed and predicting no change gives 0.44. That supports a large change's direction, and not its size. The other quantities are unchecked. Measured with Dy alone, in other stacks: about −0.25 V from a 1 nm cap, of which an unknown share reached the interface (Van Elshocht et al., Journal of Vacuum Science and Technology B 27, 209, 2009). Measured with Gd alone, in other stacks: about −0.35 V from a cap of unknown dose, though +0.11 V without the gate's silicon overlayer (Caraveo-Frescas et al., Applied Physics Letters, 2012).", "limits": "There is no silicon channel, gate metal or fixed charge, and the layer was put at the interface by hand. The potentials have no explicit long-range electrostatics. PET-MAD's energies favour large dipoles more than r²SCAN's do, so it probably exaggerates differences between layers. The slab's free faces can set its gap. The melt's height is fixed by an assumed volume for each oxide, which the added thickness mostly repeats.", "note": "This is one small glass. Its step scatters from glass to glass by 0.6 to 1.2 V, depending on the layer, so only the mean of many is a prediction. A state's shares are of its weight inside VASP's PAW spheres, and another division would give other shares.", "caution": "Some of these results are doubtful; see the notes after them.", "zero_of_the_shifts": "The blank only adds HfO₂ to HfO₂, which should shift nothing, yet its vacuum step lies 0.26 ± 0.05 V from that of the stack with no layer, for an unknown cause. So the zero of these shifts is unsure by about that much, and those from the blank were mostly more negative than the measured ones.", "threshold_shift_of_all_cells_V": {"mean": -0.451, "standard_error": 0.075, "cells": 128, "mean_from_the_stack_with_no_layer": -0.186}, "r2SCAN": {"vacuum_step_hafnia_less_silica_eV": -1.523, "slab_gap_eV": 3.988, "highest_filled_state_shares": {"Si": 0.01, "O": 0.95, "Hf": 0.0, "Dy": 0.04, "Gd": 0.0}, "lowest_empty_state_shares": {"Si": 0.0, "O": 0.13, "Hf": 0.75, "Dy": 0.0, "Gd": 0.11}, "threshold_shift_V": -0.309, "largest_force_left_eV_per_angstrom": 0.349, "dopants": {"Dy": {"effective_coordination_number": 4.39, "oxygen_bond_angstrom": 2.221, "share_of_its_oxygens_on_Si": 0.8, "share_of_its_oxygens_on_Hf": 0.25}, "Gd": {"effective_coordination_number": 5.38, "oxygen_bond_angstrom": 2.297, "share_of_its_oxygens_on_Si": 0.5, "share_of_its_oxygens_on_Hf": 0.8}}, "Si_O_Si_bridges": 36, "oxygens_on_one_Si": 24, "O_O_bonds": 0}, "structure_from_the_learned_potentials": {"cell_angstrom": [10.5, 10.5, 29.0], "elements": "Si O O O O Si O Si O O O O O O O O Si O O O O Si Si O Si Si Si Si O O O O O O O O O Si O O O Si Si O O O Si O Si Si Si Si O O Si O O O O O O O Si Si O O Si Si O Si O O Hf O O O Hf O O Hf O Hf Hf Hf O O O Hf Hf Hf O O O O O O O O O O O Hf O Hf Hf O O O Hf Hf O Hf O Hf O O O O O Hf Hf O O O O O Hf O O O O Hf Hf O Hf O O O O O O O Hf Hf O Dy O Dy Dy Dy O O O Dy O O O O O O Gd O Dy Gd", "tags": "11111001100110100000000001110111011111111100100110011011011010110000000121211111112121121212121212212222112111111121222221222111221221112222122211111111111111111111", "positions_angstrom": [[1.635, 9.505, 11.214], [5.968, 6.046, 15.507], [8.391, 0.97, 18.31], [4.08, 6.092, 10.483], [4.322, 0.265, 10.257], [8.188, 0.898, 6.672], [1.486, 5.811, 5.023], [8.971, 3.274, 15.141], [8.156, 6.124, 13.992], [5.612, 6.841, 7.02], [10.018, 4.666, 8.282], [8.482, 3.573, 9.988], [10.031, 4.505, 15.138], [2.063, 1.444, 7.643], [8.747, 2.469, 13.799], [3.98, 1.221, 5.694], [5.26, 0.381, 6.265], [0.76, 6.857, 7.338], [5.217, 0.581, 7.866], [10.128, 4.132, 5.776], [8.543, 2.496, 6.999], [6.962, 6.324, 7.818], [1.515, 7.2, 5.932], [6.756, 0.891, 5.86], [4.861, 9.972, 8.974], [2.541, 6.458, 10.726], [9.489, 2.354, 10.474], [9.537, 8.193, 11.417], [9.312, 0.175, 5.698], [6.333, 0.14, 13.09], [7.746, 5.787, 11.437], [2.303, 5.682, 12.164], [3.102, 7.544, 6.146], [0.116, 9.355, 11.854], [5.891, 7.025, 12.904], [9.385, 2.286, 16.367], [6.326, 9.43, 9.592], [7.511, 5.616, 15.423], [1.588, 10.469, 9.905], [10.298, 1.641, 9.178], [6.669, 5.424, 9.138], [2.632, 3.071, 15.113], [1.259, 4.335, 5.736], [4.125, 8.691, 8.281], [1.569, 5.799, 9.595], [7.865, 5.227, 6.953], [2.407, 1.551, 6.013], [8.23, 8.255, 12.471], [7.46, 6.787, 12.663], [0.943, 5.465, 8.159], [9.067, 4.085, 7.031], [7.792, 9.139, 8.971], [5.856, 9.179, 16.082], [0.387, 9.993, 7.562], [9.364, 0.787, 16.93], [10.21, 6.781, 11.638], [1.448, 0.438, 5.317], [8.484, 1.285, 11.218], [3.998, 2.779, 12.012], [7.754, 7.709, 8.251], [0.16, 2.967, 11.432], [8.077, 10.421, 8.017], [7.3, 4.607, 10.393], [2.323, 7.669, 15.379], [0.643, 8.482, 5.38], [5.111, 9.277, 5.941], [0.287, 9.986, 5.939], [4.492, 8.036, 6.824], [2.027, 2.975, 5.279], [0.948, 0.635, 8.563], [1.867, 4.512, 7.24], [8.354, 6.26, 16.655], [8.359, 9.652, 22.438], [8.516, 2.58, 20.304], [4.478, 9.645, 23.925], [5.782, 2.626, 20.074], [9.828, 0.781, 19.874], [3.001, 0.978, 18.42], [5.894, 1.134, 17.984], [4.807, 7.722, 19.905], [1.022, 6.832, 14.874], [7.288, 6.108, 18.592], [0.524, 0.89, 23.536], [1.952, 10.311, 14.465], [7.244, 0.903, 22.155], [8.895, 6.158, 20.16], [5.7, 9.525, 19.325], [5.776, 0.898, 23.549], [4.521, 5.386, 16.737], [3.116, 6.136, 22.444], [1.837, 2.918, 16.501], [1.67, 9.638, 23.963], [6.129, 6.088, 20.287], [4.479, 6.139, 23.926], [3.472, 6.182, 20.304], [1.671, 6.135, 23.963], [1.858, 9.074, 16.147], [6.924, 6.151, 23.977], [1.674, 2.636, 23.962], [3.382, 9.435, 20.173], [4.529, 4.395, 21.961], [0.527, 7.888, 23.54], [4.525, 0.893, 21.964], [0.526, 4.388, 23.539], [2.086, 2.892, 18.483], [0.168, 0.329, 14.251], [4.482, 2.647, 23.918], [8.444, 4.307, 18.45], [7.112, 2.668, 18.66], [9.578, 8.111, 19.778], [0.745, 4.647, 18.507], [4.574, 0.792, 19.652], [5.998, 4.411, 18.107], [9.856, 4.194, 19.844], [9.772, 0.902, 21.952], [3.29, 2.801, 20.278], [9.776, 7.897, 21.956], [4.529, 7.888, 21.966], [9.729, 9.652, 23.91], [5.775, 4.398, 23.551], [8.362, 6.151, 22.444], [0.341, 7.659, 18.288], [7.247, 7.9, 22.159], [6.924, 2.649, 23.971], [6.921, 9.649, 23.968], [8.498, 9.759, 20.379], [4.65, 4.459, 19.885], [3.93, 4.041, 15.297], [1.998, 0.888, 22.148], [9.73, 6.146, 23.917], [8.454, 10.229, 16.145], [8.36, 2.652, 22.44], [3.115, 9.639, 22.446], [5.297, 6.912, 18.08], [6.864, 9.751, 17.591], [0.527, 2.449, 19.766], [9.773, 4.4, 21.955], [2.002, 7.886, 22.154], [7.246, 4.405, 22.16], [1.998, 4.387, 22.149], [2.942, 1.509, 14.587], [9.732, 2.648, 23.912], [5.777, 7.895, 23.553], [3.114, 2.64, 22.441], [2.346, 10.376, 12.408], [5.416, 8.904, 14.05], [7.541, 3.989, 15.545], [4.519, 4.927, 12.189], [8.65, 0.443, 13.247], [0.388, 5.342, 13.172], [3.042, 6.702, 16.437], [7.905, 8.088, 18.503], [2.271, 8.078, 10.876], [5.711, 1.485, 11.433], [3.488, 4.336, 18.204], [8.962, 8.866, 10.057], [3.196, 8.435, 14.211], [0.489, 9.658, 20.058], [6.177, 3.751, 11.169], [0.212, 0.429, 17.751], [0.107, 5.931, 16.828], [1.764, 3.616, 13.845], [2.027, 2.165, 12.22], [1.822, 9.486, 18.397]]}, "structure_after_r2SCAN": {"cell_angstrom": [10.5, 10.5, 29.0], "elements": "Si O O O O Si O Si O O O O O O O O Si O O O O Si Si O Si Si Si Si O O O O O O O O O Si O O O Si Si O O O Si O Si Si Si Si O O Si O O O O O O O Si Si O O Si Si O Si O O Hf O O O Hf O O Hf O Hf Hf Hf O O O Hf Hf Hf O O O O O O O O O O O Hf O Hf Hf O O O Hf Hf O Hf O Hf O O O O O Hf Hf O O O O O Hf O O O O Hf Hf O Hf O O O O O O O Hf Hf O Dy O Dy Dy Dy O O O Dy O O O O O O Gd O Dy Gd", "tags": "11111001100110100000000001110111011111111100100110011011011010110000000121211111112121121212121212212222112111111121222221222111221221112222122211111111111111111111", "positions_angstrom": [[1.719, 9.352, 11.122], [5.249, 5.699, 14.878], [7.714, 0.826, 17.874], [4.105, 5.88, 10.726], [4.246, 0.282, 10.21], [8.188, 0.898, 6.672], [1.486, 5.811, 5.023], [8.414, 3.099, 14.691], [7.649, 6.054, 13.731], [5.612, 6.841, 7.02], [10.018, 4.666, 8.282], [8.274, 3.614, 9.94], [9.51, 4.29, 14.681], [2.063, 1.444, 7.643], [8.206, 2.291, 13.356], [3.98, 1.221, 5.694], [5.26, 0.381, 6.265], [0.76, 6.857, 7.338], [5.217, 0.581, 7.866], [10.128, 4.132, 5.776], [8.543, 2.496, 6.999], [6.962, 6.324, 7.818], [1.515, 7.2, 5.932], [6.756, 0.891, 5.86], [4.861, 9.972, 8.974], [2.574, 6.308, 10.779], [9.314, 2.377, 10.343], [9.566, 8.061, 11.297], [9.312, 0.175, 5.698], [6.059, 0.177, 12.811], [7.527, 6.028, 11.204], [2.146, 5.567, 12.194], [3.102, 7.544, 6.146], [0.246, 9.101, 11.792], [5.731, 7.488, 12.669], [8.768, 2.124, 15.949], [6.318, 9.434, 9.595], [6.84, 5.434, 14.994], [1.559, 10.452, 9.912], [10.308, 1.67, 9.146], [6.492, 5.367, 9.033], [2.17, 2.75, 14.842], [1.259, 4.335, 5.736], [4.125, 8.691, 8.281], [1.656, 5.716, 9.567], [7.865, 5.227, 6.953], [2.407, 1.551, 6.013], [8.306, 8.253, 12.391], [7.223, 6.985, 12.468], [0.943, 5.465, 8.159], [9.067, 4.085, 7.031], [7.789, 9.148, 8.971], [5.167, 9.122, 15.673], [0.387, 9.993, 7.562], [8.721, 0.634, 16.524], [10.112, 6.592, 11.338], [1.448, 0.438, 5.317], [8.342, 1.208, 10.935], [3.863, 2.704, 12.003], [7.754, 7.709, 8.251], [-0.042, 3.037, 11.306], [8.077, 10.421, 8.017], [7.097, 4.687, 10.371], [1.698, 7.441, 14.984], [0.643, 8.482, 5.38], [5.111, 9.277, 5.941], [0.287, 9.986, 5.939], [4.492, 8.036, 6.824], [2.027, 2.975, 5.279], [0.948, 0.635, 8.563], [1.867, 4.512, 7.24], [7.576, 6.056, 16.296], [7.65, 9.492, 22.0], [7.811, 2.41, 19.883], [3.77, 9.485, 23.486], [5.08, 2.47, 19.65], [9.131, 0.616, 19.448], [2.327, 0.833, 18.056], [5.23, 0.97, 17.595], [4.135, 7.533, 19.483], [0.414, 6.592, 14.486], [6.636, 5.942, 18.196], [-0.184, 0.73, 23.096], [1.484, 10.128, 14.209], [6.535, 0.743, 21.716], [8.191, 5.992, 19.739], [4.976, 9.337, 18.849], [5.067, 0.738, 23.11], [3.897, 5.209, 16.361], [2.408, 5.976, 22.005], [1.236, 2.764, 16.152], [0.961, 9.478, 23.524], [5.424, 5.933, 19.874], [3.77, 5.979, 23.487], [2.783, 6.033, 19.866], [0.962, 5.975, 23.524], [1.182, 8.826, 15.772], [6.215, 5.991, 23.538], [0.965, 2.476, 23.523], [2.713, 9.293, 19.795], [3.82, 4.235, 21.522], [-0.182, 7.728, 23.101], [3.816, 0.733, 21.524], [-0.183, 4.228, 23.1], [1.41, 2.754, 18.121], [-0.234, 0.262, 13.912], [3.773, 2.487, 23.479], [7.782, 4.125, 18.036], [6.427, 2.505, 18.254], [8.86, 7.956, 19.361], [0.087, 4.486, 18.14], [3.898, 0.61, 19.232], [5.344, 4.25, 17.707], [9.169, 4.018, 19.427], [9.063, 0.742, 21.513], [2.589, 2.677, 19.874], [9.067, 7.737, 21.517], [3.82, 7.728, 21.528], [9.02, 9.492, 23.471], [5.067, 4.238, 23.112], [7.653, 5.991, 22.005], [-0.398, 7.482, 17.893], [6.538, 7.74, 21.72], [6.216, 2.489, 23.532], [6.213, 9.489, 23.529], [7.78, 9.619, 19.941], [3.971, 4.29, 19.472], [3.417, 3.797, 14.964], [1.289, 0.728, 21.708], [9.021, 5.986, 23.478], [7.838, 10.064, 15.721], [7.651, 2.492, 22.001], [2.406, 9.479, 22.007], [4.663, 6.724, 17.639], [6.197, 9.621, 17.172], [-0.181, 2.281, 19.353], [9.065, 4.24, 21.516], [1.294, 7.726, 21.715], [6.538, 4.245, 21.721], [1.29, 4.227, 21.71], [2.623, 1.177, 14.584], [9.023, 2.488, 23.473], [5.069, 7.735, 23.114], [2.406, 2.48, 22.002], [2.393, 10.286, 12.296], [4.762, 9.136, 13.588], [6.971, 3.811, 15.056], [4.33, 4.759, 12.534], [8.291, 0.232, 12.938], [0.093, 4.958, 12.754], [2.405, 6.478, 16.062], [7.205, 7.923, 18.098], [2.408, 7.966, 10.757], [5.644, 1.608, 11.286], [2.836, 4.183, 17.799], [8.99, 8.905, 10.028], [2.607, 8.229, 13.883], [-0.234, 9.485, 19.661], [6.067, 3.871, 11.303], [-0.453, 0.27, 17.38], [-0.554, 5.751, 16.393], [1.387, 3.174, 13.483], [1.918, 1.982, 11.761], [1.154, 9.286, 18.018]]}, "notes_on_the_results": {"known_limit": "Where our DFT code holds a lanthanide's 4f shell in the core, it uses pslibrary's PAW files with an added f projector. That projector was set by agreement with VASP, so a repeat in VASP isn't wholly independent. "}, "run_times": ["melt and quench of 2 cells with the learned potential PET-MAD, 64 runs (164 atoms): 3,601 to 6,739 s each on 4 vCPUs (AMD EPYC).", "r²SCAN relaxation in VASP, 128 runs (164 atoms): 1,107 to 6,938 s each on 16 vCPUs (AMD EPYC, Intel Xeon).", "HSE06 single point in VASP, 4 runs (164 atoms): 1,391 to 2,169 s each on 16 vCPUs (AMD EPYC, Intel Xeon)."]}